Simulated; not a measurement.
{"formula": "Tb2Al3Si2", "space_group": "C2/m", "property": "optical response and colour of a metal", "method": {"name": "r²SCAN", "program": "our DFT code", "known_error": "In our tests on 21 metals, its reflectance near 633 nm missed the measured one by 4 percentage points in the median, but by 19 to 28 in copper, TiN and AuAl₂, and in an earlier test by 38 in VN."}, "notes": ["The spectrum is that of independent particles, without local fields or spin–orbit coupling. The free electrons' damping isn't calculated, but taken as 0.1 eV. The transitions between bands are smeared by 0.1 eV, and their lifetimes, which would smooth peaks and dips, are left out.", "A reflectance is a flat surface's at normal incidence, and the colour is that of its mirror reflection in daylight. They and ε are means over polarisations. The film is free-standing and has that mean ε, and the sunlight is AM1.5G. The sphere is far smaller than the wavelength, and a value for a range is a mean over photon energy.", "The 4f electrons of Tb are held in the core, so every transition from or to them is missing.", "The lowest plasmon is taken as the first energy at which ε₁ rises through zero with an ε₂ under 2, or under 5 if that zero is sharp. The strongest peak of energy loss can lie far higher. Over 8 eV ε₁ often grazes zero, so the plasmon can be many eV wide, and another zero could have counted. Its energy hasn't been tested against measurement.", "The remaining notes are on the crystal's structure and ground state.", "Tb is calculated as trivalent, with its 4f electrons held in the core, so their moment and levels are left out. Its PAW file is pslibrary's, regenerated with an added f projector that was set by agreement with VASP."], "structure": {"cell": {"a": 10.18, "b": 4.047, "c": 6.609, "beta": 101.15}, "sites": [["Tb", "4i", 0.3799, 0, 0.6779], ["Al", "2a", 0, 0, 0], ["Al", "4i", 0.3066, 0, 0.132], ["Si", "4i", 0.092, 0, 0.6412]], "relaxed_in": "r²SCAN", "starting_structure": "a measured one from the Crystallography Open Database"}, "values": {"unscreened_plasma_energy_of_free_electrons_eV": 4.29, "least_unscreened_plasma_energy_over_polarisations_eV": 3.83, "polarisation_of_plasmon_and_onset": "in the direction in which the crystal conducts best", "lowest_plasmon_eV": 15.57, "interband_onset_eV": null, "reflectance_percent": {"450 nm": 58, "550 nm": 56, "633 nm": 56, "650 nm": 56}, "permittivity_at_633_nm": {"ε1": 5.0, "ε2": 28}, "interband_ε2": {"0.5 eV": 33, "0.75 eV": 32, "1 eV": 32, "1.25 eV": 30, "1.5 eV": 29, "2 eV": 27, "3 eV": 21, "5 eV": 8.8}, "colour_CIELAB": {"L*": 80, "a*": 0, "b*": -1, "C*": 1}, "sunlight_absorbed_by_an_opaque_piece_percent": 42, "daylight_through_a_10_nm_film_percent": 16, "width_of_hyperbolic_range_eV": 0.0, "absorption_of_a_small_sphere_in_water_um2_per_um3": {"400 to 700 nm": 11, "700 to 1350 nm": 4.2}, "mean_interband_ε2_from_800_to_2500_nm": 31}, "ground_state": {"method": "r²SCAN", "program": "our DFT code", "energy_above_hull_meV_per_atom": 4, "magnetic_order_without_4f_moments": "none"}, "notes_on_the_results": {"notes": ["The free electrons' plasma energy is 4.29 eV (4.6 at 33° from a, 4.4 along b and 3.8 at 22° from c). The plasmon is given for light polarised in the direction in which the crystal conducts best. That polarisation's ε₁ first rises through zero at 0.89 eV, but with an ε₂ of 31 that is too damped to count as a plasmon. The lowest zero that is sharp, or has little loss, is the plasmon at 15.57 eV.", "For light polarised in the direction in which the crystal conducts best, the ε₂ of the transitions between bands is already over 1 at 0.3 eV, the lowest energy that is looked at, so no onset is given. A clear window, in which it stays under 1 just above the plasmon, is looked for only where the plasmon lies under 5 eV.", "At 633 nm, depending on the polarisation, the reflectance runs from 53 to 60%, a contrast of 6 points by the unrounded values.", "The absorption of a small sphere of it in water has no strong, clear peak between 0.5 and 5 eV, but rises to 52 μm² per μm³ by 5 eV. The sphere's plasmon needs ε₁ near −3.5 and a small ε₂.", "From 0.56 eV to 1.10 eV, ε₁ is negative for one polarisation and positive for another, and that is the widest of several such stretches. But to count as hyperbolic it has to be larger in size than ε₂ in both, and no such range is 0.05 eV wide. Within that stretch it comes nearest at 0.69 eV, where ε is −13 + 36i at 39° from a and 13 + 32i at 28° from c."]}, "run_times": {"this_property": ["Our DFT code, r²SCAN single point with independent-particle optics (7 atoms, 576 k-points, 50 empty bands): 7.0 min on 4 vCPUs (AMD EPYC)."]}}